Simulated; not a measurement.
{"formula": "Pd3Cu", "space_group": "Pm-3m", "property": "phonon spectrum", "method": {"name": "harmonic phonons by finite displacements in r²SCAN", "program": "The DFT code for the forces and phonopy 4.13 for the interpolation, with our own scripts for the force constants and sums", "known_error": "In our tests on crystals that r²SCAN makes metals without moments, the entropy at 298 K was typically 2% from the measured one and at worst 13% too low (13 crystals), the highest optical frequency at Γ, without any longitudinal shift, typically 4% and at worst 14% (14), and the zone's boundary wasn't tested."}, "notes": ["The force constants are from frozen waves at 6 distinct wavevectors, on a superlattice that is at least 13 Å across.", "The electrons are smeared by 0.15 eV, which weakens any anomaly that comes from the Fermi surface.", "The sums over the modes are given whether or not the crystal survives to each temperature, and leave out anharmonicity, thermal expansion and the electrons' part.", "The k-points can move a metal's low modes far: in our tests a denser mesh raised one by half in one metal, and made a large imaginary one real in another.", "An instability that the Fermi surface causes between the calculated wavevectors could be missed, as could a weak one to a uniform strain.", "The Debye temperature is that of a Debye spectrum with the same mean frequency, and can lie far from the usual one, which rests on the sound waves.", "The dispersion's lines are in the reciprocal axes of the conventional cell, and run from Γ up to the wave that doubles the primitive cell. A point with * is interpolated, which is least sure for the lowest branches, and can make a real mode imaginary."], "caution": "The crystal's structure or ground state is in some doubt; see the notes after the results.", "values": {"has_imaginary_modes": false, "highest_frequency_cm-1": 260, "optical_frequencies_at_gamma_cm-1": [147, 147, 147, 158, 158, 158, 229, 229, 229], "frequencies_at_zone_boundary_cm-1": {"M": [72, 110, 110, 121, 140, 140, 158, 172, 183, 183, 196, 224], "R": [81, 81, 81, 120, 120, 120, 124, 124, 220, 220, 220, 260], "X": [96, 96, 112, 112, 137, 155, 160, 177, 177, 178, 206, 206]}, "dispersion_cm-1": {"(ζ, 0, 0)": {"ζ = 0": [0, 0, 0, 147, 147, 147, 158, 158, 158, 229, 229, 229], "ζ = 1/8*": [28, 28, 47, 146, 146, 146, 159, 159, 159, 225, 227, 227], "ζ = 1/4*": [55, 55, 91, 139, 139, 143, 160, 164, 164, 214, 220, 220], "ζ = 3/8*": [80, 80, 125, 125, 130, 139, 161, 172, 172, 196, 211, 211], "ζ = 1/2": [96, 96, 112, 112, 137, 155, 160, 177, 177, 178, 206, 206]}, "(ζ, ζ, 0)": {"ζ = 0": [0, 0, 0, 147, 147, 147, 158, 158, 158, 229, 229, 229], "ζ = 1/8*": [24, 40, 72, 141, 146, 147, 157, 159, 163, 220, 224, 226], "ζ = 1/4": [49, 78, 125, 127, 142, 144, 151, 160, 178, 201, 210, 221], "ζ = 3/8*": [72, 104, 115, 119, 137, 141, 160, 172, 187, 189, 191, 221], "ζ = 1/2": [72, 110, 110, 121, 140, 140, 158, 172, 183, 183, 196, 224]}, "(ζ, ζ, ζ)": {"ζ = 0": [0, 0, 0, 147, 147, 147, 158, 158, 158, 229, 229, 229], "ζ = 1/8*": [36, 36, 90, 138, 146, 146, 160, 160, 161, 218, 218, 227], "ζ = 1/4*": [67, 67, 116, 135, 135, 155, 159, 159, 164, 202, 202, 233], "ζ = 3/8*": [84, 84, 92, 123, 123, 134, 134, 134, 207, 212, 212, 251], "ζ = 1/2": [81, 81, 81, 120, 120, 120, 124, 124, 220, 220, 220, 260]}}, "density_of_states": {"bin_width_cm-1": 20, "percent_of_modes": [0, 1, 2, 6, 9, 8, 19, 15, 12, 12, 11, 6, 1, 0]}, "mean_frequency_cm-1": 149, "mean_frequency_by_element_cm-1": {"Pd": 148, "Cu": 153}, "debye_temperature_of_the_mean_frequency_K": 287, "widest_gap_cm-1": 0, "zero_point_energy_meV_per_atom": 27.8, "vibrational_free_energy_meV_per_atom": {"50 K": 27, "100 K": 23, "200 K": 3, "298 K": -28, "600 K": -168, "1000 K": -413}, "vibrational_entropy_J_per_K_mol_atoms": {"50 K": 3.3, "100 K": 11.9, "200 K": 26.0, "298 K": 35.2, "600 K": 52.2, "1000 K": 64.9}, "isochoric_heat_capacity_J_per_K_mol_atoms": {"50 K": 7.7, "100 K": 17.1, "200 K": 22.5, "298 K": 23.8, "600 K": 24.7, "1000 K": 24.8}, "isochoric_specific_heat_at_298_K_J_per_g_K": 0.249, "mean_on_site_force_constant_N_per_m": {"Pd": 155, "Cu": 92}, "rms_displacement_along_one_axis_at_298_K_Å": {"Pd": 0.076, "Cu": 0.084}, "rms_displacement_along_one_axis_at_0_K_Å": {"Pd": 0.036, "Cu": 0.044}}, "structure": {"cell": {"a": 3.837}, "sites": [["Pd", "3c", 0, 0.5, 0.5], ["Cu", "1a", 0, 0, 0]], "relaxed_in": "r²SCAN", "starting_structure": "a calculated one from the Alexandria database"}, "ground_state": {"method": "r²SCAN", "program": "dft", "energy_above_hull_meV_per_atom": 0, "magnetic_order": "none"}, "notes_on_the_results": {"notes": ["The zone's boundary is listed only where a wave doubles the cell. The softest mode there has 100% of its kinetic energy on Pd. Pd moves furthest.", "The spectrum has no gap wider than 6 cm⁻¹.", "The remaining notes are on the crystal's structure and ground state.", "Learned potentials relaxed some other structures of this formula and put them higher, and DFT didn't calculate them, so one may still be lower."]}, "run_times": {"this_property": ["r²SCAN single point (4 atoms, 3,456 k-points): 18 s on 4 vCPUs (Intel Xeon).", "r²SCAN single point, 10 runs: from 22 s (8 atoms, 12×12×12 k-mesh) to 3.0 min (16 atoms, 864 k-points) on 16 vCPUs, summing to 12 min.", "phonopy, phonon spectrum and thermal properties from given force constants (4 atoms): 2 s on 4 vCPUs (AMD EPYC).", "phonopy, phonon density of states from given force constants (4 atoms): 2 s on 4 vCPUs (AMD EPYC).", "phonopy, phonon dispersion from given force constants (4 atoms): 2 s on 4 vCPUs (AMD EPYC).", "Together these used 3.3 vCPU-hours."]}}